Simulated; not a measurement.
{"formula": "Co3RuS8", "space_group": "R-3", "property": "relaxed structure and formation energy", "method": {"name": "r²SCAN", "program": "dft", "known_error": "On magnetic metals in our tests, it missed measured formation enthalpies by 0.08 eV per atom and volumes by 2% on average. Its competing phases and elements may have used any of our builds. Put on one zero, their energies agreed within 0.13 meV per atom in nine of ten, but about one magnetic run in fifty ended in another state."}, "notes": ["A learned potential took the relaxation's first steps, and DFT finished it. No distortion of lower symmetry was looked for, except any that an order of spins or orbitals brings, so the crystal may be unstable against one.", "The hull is built from a list of measured and predicted phases of these elements, in the same method. Most of those were relaxed by a learned potential and then loosely by DFT, which in a few left the potential's cell as it was.", "In our tests the cohesive energies of 22 transition metals missed by 0.4 eV per atom on average, and a compound carries its elements' errors in proportion.", "The states at the Fermi level are averaged over about 0.1 eV.", "A label such as S1 counts that element's sites, in the structure's order.", "Our list of phases has no other structure of this formula, so none was compared.", "Without a U, r²SCAN can turn an insulating sulfide or selenide with moments into a metal, as r²SCAN did GaV₄S₈ in our tests, though most such metals had no gap in HSE06 either.", "r²SCAN can give a metal moments that are too large, or that the real one lacks, and can choose the wrong order."], "values": {"formation_energy_eV_per_atom": -0.509, "energy_above_hull_meV_per_atom": 12, "cohesive_energy_eV_per_atom": 4.19, "band_gap_eV": 0.0, "states_at_fermi_level_per_eV_per_atom": 0.31, "unenhanced_sommerfeld_coefficient_mJ_per_K2_per_mol_of_atoms": 0.73, "density_g_per_cm3": 5.16, "volume_Å3_per_atom": 14.34, "magnetic_order": "ferromagnetic", "kind_of_order_is_decided_in_this_method": true, "net_moment_μB_per_formula_unit": 3.0, "dimensions_of_bonding": 3, "is_polar": false, "nearest_neighbours_Å": {"S–S": 2.09, "Co–S": 2.32, "Ru–S": 2.35}, "neighbours": {"Co": "6 S (2 at 2.32, 2 at 2.33 and 2 at 2.34 Å) [CoS₆ octahedron, angles 86 to 94°]", "Ru": "6 S at 2.35 Å [RuS₆ octahedron, angles 86 to 94°]", "S1": "1 S at 2.09 Å and 3 Co at 2.34 Å", "S2": "1 S at 2.13 Å, 2 Co at 2.32 and 2.33 Å and 1 Ru at 2.35 Å"}, "shortest_distances_of_other_pairs_Å": {"Co–Co": 3.93, "Co–Ru": 3.93}, "lowest_mixture_of_other_formulas": [{"formula": "CoS2", "space_group": "Pa-3", "share_of_atoms": 0.75, "formation_energy_eV_per_atom": -0.46, "structure_is_from": "the Materials Project"}, {"formula": "RuS2", "space_group": "Pa-3", "share_of_atoms": 0.25, "formation_energy_eV_per_atom": -0.703, "structure_is_from": "the Materials Project"}], "energy_above_that_mixture_meV_per_atom": 12}, "structure": {"cell": {"a": 7.882, "c": 9.598}, "sites": [["Co", "9d", 0.5, 0, 0.5], ["Ru", "3b", 0, 0, 0.5], ["S", "6c", 0, 0, 0.1088], ["S", "18f", 0.0188, 0.2606, 0.3687]], "relaxed_in": "r²SCAN", "before_relaxation": {"source": "a calculated one, made by putting other elements into a structure from the Materials Project or the Crystallography Open Database and relaxing it with the learned potential PET-OMat", "space_group": "R-3", "cell": {"a": 7.844, "c": 9.614}, "sites": [["Co", "9d", 0.5, 0, 0.5], ["Ru", "3b", 0, 0, 0.5], ["S", "6c", 0, 0, 0.1114], ["S", "18f", 0.0158, 0.2607, 0.369]]}}, "notes_on_the_results": {"notes": ["Through its 6 S, Co shares corners with 8 Co (Co–S–Co 115°) and 4 Ru. Through its 6 S, Ru shares corners with 12 Co.", "The formation energy is relative to ferromagnetic fcc Co (lower in r²SCAN than its usual form), hcp Ru and orthorhombic S₈."]}, "run_times": {"relaxation_and_ground_state": ["r²SCAN single point, 2 runs (12 atoms): 10 s (54 k-points, spin-polarised) and 12 s (250 k-points, light settings) on 4 vCPUs (AMD EPYC).", "r²SCAN single point, 18 runs (spin-polarised): from 7 s (12 atoms, 256 k-points, light settings) to 81 s (24 atoms, 280 k-points) on 16 vCPUs (AMD EPYC), summing to 8.2 min.", "r²SCAN relaxation, 3 runs (spin-polarised): from 17 s (12 atoms, 250 k-points, 6 steps) to 60 s (24 atoms, 128 k-points, 5 steps) on 16 vCPUs (AMD EPYC), summing to 1.8 min.", "r²SCAN single point with band energies, 2 runs (12 atoms, 648 k-points, spin-polarised): 18 s (bands at 41 k-points) and 25 s (bands at 246 k-points) on 16 vCPUs (AMD EPYC).", "Together these used 2.9 vCPU-hours."]}}